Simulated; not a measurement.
{"formula": "Ba2ErRuO6", "space_group": "Fm-3m", "property": "band gap", "method": {"name": "HSE06, without phonons or spin–orbit coupling", "program": "our DFT code", "known_error": "In our one test on a magnet of a 4d or 5d metal HSE06's gap was about 2 eV wider than the measured one, and in 44 magnetic insulators of 3d metals it missed by 0.7 eV on average."}, "notes": ["Whether the gap is direct is judged in the zone of the magnetic cell, which is twice as large as the crystal's primitive cell and folds its bands.", "Real 4f levels can lie within the gap, and absorb light below it.", "The remaining notes are on the crystal's structure and ground state.", "Er is calculated as trivalent, with its 4f electrons held in the core, so their moment and levels are left out. Its PAW file is pslibrary's, regenerated with an added f projector that was set by agreement with VASP.", "r²SCAN can choose the wrong magnetic order, or give one to a crystal that really has none."], "caution": "The crystal's structure or ground state is in some doubt; see the notes after the results.", "values": {"band_gap_eV": 2.18, "gap_type": "indirect", "least_direct_gap_eV": 2.35}, "structure": {"cell": {"a": 8.313}, "sites": [["Ba", "8c", 0.25, 0.25, 0.25], ["Er", "4a", 0, 0, 0], ["Ru", "4b", 0.5, 0.5, 0.5], ["O", "24e", 0.2645, 0, 0]], "relaxed_in": "r²SCAN", "starting_structure": "a calculated one from the Materials Project"}, "ground_state": {"method": "r²SCAN", "program": "our DFT code", "energy_above_hull_meV_per_atom": 0, "band_gap_eV": 0.92, "magnetic_order_without_4f_moments": "antiferromagnetic"}, "notes_on_the_results": {"notes": ["The remaining notes are on the crystal's structure and ground state.", "The ground state leaves out spin–orbit coupling, which is strong on Ru, and can change or remove the moments, and with them the order and any gap."]}, "run_times": {"this_property": ["Our DFT code, HSE06 single point (20 atoms, 32 k-points, spin-polarised): 92 s on 16 vCPUs (AMD EPYC)."]}}